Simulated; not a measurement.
{"formula": "SiS2", "space_group": "Ibam", "property": "electric field gradients and quadrupole couplings", "method": {"name": "r²SCAN+rVV10", "program": "dft", "known_error": "In our tests on 74 crystals, 83 quadrupole couplings of various elements lay typically 10% from the measured ones, and within 25% four times in five, though small ones can be far off."}, "notes": ["The gradients are for atoms at rest. Vzz is the tensor's principal value of largest size. A coupling is the size of eQVzz/h, for the isotope's tabulated quadrupole moment Q (Stone, IAEA, INDC(NDS)-0833, 2021).", "The remaining notes are on the crystal's structure and ground state.", "The crystal lies 7 meV per atom above another structure of this formula, one from the Materials Project in space group P2_1/c, whose strongest bonds, judged by their lengths, form layers.", "A real form can lie above another if it is made at high pressure or temperature. DFT can also misrank two forms, as r²SCAN puts rutile above anatase, and hcp Co above bcc.", "The gap in r²SCAN+rVV10 is typically 20 to 30% too narrow, by our tests."], "structure": {"cell": {"a": 5.538, "b": 9.543, "c": 5.524}, "sites": [["Si", "4a", 0, 0, 0.25], ["S", "8j", 0.2109, 0.1184, 0]], "relaxed_in": "r²SCAN+rVV10", "starting_structure": "a measured one from the Crystallography Open Database"}, "values": {"sites": {"Si": {"Vzz_1e21_V_per_m2": -0.5, "asymmetry": 0.51}, "S": {"Vzz_1e21_V_per_m2": -12.6, "asymmetry": 0.63, "Vzz_axis": "at 90° to its shortest bond (to Si)", "isotope": "33S", "quadrupole_coupling_size_MHz": 21.1, "highest_NQR_line_MHz": 11.2}}}, "ground_state": {"method": "r²SCAN+rVV10", "program": "dft", "energy_above_hull_meV_per_atom": 7, "magnetic_order": "none"}, "notes_on_the_results": {"notes": ["By Löwdin's projections, S's p orbital along the axis of Vzz holds 1.76 electrons, and the two across it 1.40 each on average. These counts move charge from anions to cations, so they compare only between sites with like neighbours, and to about 0.03 electron. They can explain a change of tens of percent in a gradient, but no smaller one."]}, "run_times": {"this_property": ["r²SCAN+rVV10 single point with electric field gradients (6 atoms, 245 k-points): 8 s on 4 vCPUs (Intel Xeon).", "r²SCAN+rVV10 single point (6 atoms, 245 k-points): 13 s on 4 vCPUs (Intel Xeon).", "Together these used 84 vCPU-seconds."]}}